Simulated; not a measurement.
{"formula": "Ba3ZnTa2O9", "space_group": "P-3m1", "property": "surface energy and band edges", "of": {"face": "(1 0 -1 1)", "termination": "half a plane of ZnO2, with BaO at 0.70 Å beneath it as cut"}, "method": {"name": "r²SCAN on a slab, with HSE06 for the band edges that are marked so", "program": "dft", "known_error": "In our tests on ten faces, ionisation energies were on average 0.4 eV off in HSE06 and 0.8 in r²SCAN, and up to 1.1 and 1.7 too low (MgO), and seven faces' affinities 0.3 and 0.4 eV off on average, and up to 0.9 and 1.2; the surface energy is untested."}, "notes": ["The band edges are the crystal's own, and leave out the face's states in the gap.", "The cut leaves half of one plane on each side, and a face that ends in a whole plane can have very different values.", "The cut breaks 23.8 Ba–O (2.88 to 2.93 Å), 6.0 Zn–O (2.14 Å) and 4.0 Ta–O (2.09 Å) bonds per nm², for the two new faces together.", "The slab is bare and stoichiometric. A learned potential (PET-OMat) chose its cut and starting positions, from which r²SCAN relaxed it, with its middle held. A reconstruction may have been missed.", "The remaining notes are on the crystal's structure and ground state.", "In a wide-gap oxide of Ti, V, Nb, Ta, Mo or W, the gap in r²SCAN is typically 0 to 15% below the measured edge of absorption, by our tests.", "With spin–orbit coupling a gap in r²SCAN is usually too narrow, so it needn't be nearer the real one than the gap without."], "values": {"surface_energy_J_per_m2": 1.19, "ionisation_energy_eV": 5.69, "electron_affinity_eV": 1.7, "ionisation_energy_hse06_eV": 6.37, "electron_affinity_hse06_eV": 1.39, "gap_at_face_eV": 3.11, "filled_surface_states_above_valence_top_eV": 0.43, "empty_surface_states_below_conduction_bottom_eV": 0.45, "tensile_surface_stress_averaged_over_directions_N_per_m": -0.5, "outer_atoms_move_out_from_slab_middle_A": {"Zn": -0.61, "O": -0.33}}, "structure": {"cell": {"a": 5.784, "c": 7.115}, "sites": [["Ba", "1a", 0, 0, 0], ["Ba", "2d", "1/3", "2/3", 0.3384], ["Zn", "1b", 0, 0, 0.5], ["Ta", "2d", "1/3", "2/3", 0.8245], ["O", "3e", 0.5, 0, 0], ["O", "6i", 0.1724, 0.8276, 0.6765]], "relaxed_in": "r²SCAN", "starting_structure": "a calculated one from the Materials Project", "slab": {"atoms": 150, "thickness_A": 20.5, "surface_cell": {"a": 5.78, "b": 17.4, "gamma": 90.0}}}, "ground_state": {"method": "r²SCAN", "program": "dft", "energy_above_hull_meV_per_atom": 0, "magnetic_order": "none"}, "notes_on_the_results": {"notes": ["The values leave out spin–orbit coupling, which takes the crystal's gap from 3.99 to 3.87 eV, and can move both band edges."]}, "run_times": {"this_property": ["The learned potential PET-OMat, first guess at the structure, which DFT may not use (15 atoms): 9 s on 4 vCPUs (AMD EPYC).", "The learned potential PET-OMat, screening and relaxations of candidate slabs, 4 runs (at most 128 atoms): from 89 s (1 face) to 10 min (12 faces) on 16 vCPUs, summing to 19 min.", "r²SCAN relaxation in a fixed cell, 4 runs (cell with vacuum): from 30 s (60 atoms, 6 k-points, 6 steps) to 2.9 min (120 atoms, 6 k-points, 8 steps) on 16 vCPUs (AMD EPYC), summing to 5.8 min.", "r²SCAN single point, 8 runs (cell with vacuum): from 19 s (60 atoms, 6 k-points) to 2.6 min (150 atoms, 8 k-points) on 16 vCPUs (AMD EPYC), summing to 8.0 min.", "r²SCAN single point, 4 runs: from 13 s (30 atoms, 32 k-points) to 12 min (90 atoms, 6 k-points, cell with vacuum) on 4 vCPUs, summing to 13 min.", "r²SCAN single point (90 atoms, 8 k-points, cell with vacuum): 1.8 min on 16 vCPUs (AMD EPYC).", "r²SCAN single point with band energies, 3 runs (cell with vacuum): from 86 s (90 atoms, 8 k-points, bands at 18 k-points) to 7.2 min (150 atoms, 8 k-points, bands at 18 k-points) on 16 vCPUs (AMD EPYC), summing to 12 min.", "r²SCAN single point with band energies (15 atoms, 36 k-points, bands at 1 k-point): 8 s on 4 vCPUs (AMD EPYC).", "HSE06 single point with band energies (15 atoms, 36 k-points, bands at 1 k-point): 13 s on 16 vCPUs (AMD EPYC).", "HSE06 single point, 3 runs (cell with vacuum): from 95 s (60 atoms, 6 k-points) to 3.4 min (90 atoms, 3 k-points) on 16 vCPUs (AMD EPYC), summing to 7.9 min.", "r²SCAN relaxation in a fixed cell, 2 runs (90 atoms, cell with vacuum, 7 steps): 80 s (3 k-points) and 6.7 min (6 k-points) on 16 vCPUs (AMD EPYC).", "Together these used 18 vCPU-hours.", "These runs were for 3 cuts of its faces together."]}}